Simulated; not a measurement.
{"property": "adsorption energy", "adsorbate": "HCOOH", "adsorbate_name": "formic acid", "adsorbate_formula": "CH2O2", "surface": "bare TiN(100)", "series": ["Adsorption of the carboxylic acids, RCOOH, on bare TiN(100), changing the group R", "Adsorption of HCOOH on the bare (100) faces of cubic nitrides and carbides, changing the compound", "Adsorption of HCOOH on the metals, nitrides and oxides that meet in selective deposition, changing the surface"], "definition": "The energy of the slab with one adsorbate, less those of the relaxed clean slab and the free adsorbate, so that a negative one means binding. It has no zero-point, thermal or spin–orbit term.", "method": "Plane-wave PAW DFT, with a dipole correction and Gaussian smearing of 0.2 eV, extrapolated to none. r²SCAN+rVV10 relaxed the slabs at a cutoff of 570 eV with a shifted 2×2 mesh, and their energies are single points with a Γ-centred 3×3 mesh. rev-vdW-DF2 and vdW-DF2 each relaxed the lowest structure and its references again, with no search of its own (so a looser form may be lower in it) and with the slab scaled to its own lattice, at 510 eV (570 for vdW-DF2). The free adsorbate is in a box, at Γ with 0.01 eV of smearing. The DFT code's cutoffs are the middle of a smooth edge, and its single points have its search for lower electronic states. The slab's runs have no spin.", "slab": "The slab was cut from the bulk crystal, with 4 atomic layers. The lowest 2 are held at the bulk's places. Its cell has 52 Ti and 52 N, and one adsorbate on one side, which is 0.86 per nm².", "search": "The learned potential PET-MAD with D3 and another learned potential proposed poses from 208 starts and 48 further moves. DFT took a few steps in 9 trials, and went on to relax 4. The search was for the whole molecule, and didn't look for its reactions, whose products may lie much lower. Whichever whole structure was lowest was relaxed further, with a tolerance of 0.005 eV/Å, and 1 that then reacted was dropped, with any similar ones. Starts were put in contact, so a barrier may lie between the gas and a structure here.", "known_errors": "Against 5 measured energies of small molecules on RuO₂, IrO₂ and TiN, r²SCAN+rVV10 failed our check. It missed them by 0.47 eV on average (41% of their mean), mostly binding too strongly. The other methods' errors in the energies were 31% in rev-vdW-DF2, 17% in vdW-DF2 and 36% in RPBE. Against the RPA on its own structures, on Cu, Ru, Mo and TiN, r²SCAN+rVV10 bound molecules more strongly by 0.42 eV on average (44%, in 38 cases), and atoms and radicals by 0.45 eV (12%, in 17). rev-vdW-DF2 did so by 21% and 13%. In 70 random cases, two searches that were at least as thorough as this one differed by over 0.05 eV in five (by up to 1.2 eV, or about 50%), and in a sixth only one of them found a minimum with the molecule whole. So a lower structure is missed in a few per cent or more. In 25 cases, 1.3 to 2 times the area moved the energy by 0.02 eV on average (1%), and 0.19 at most. On ten metallic faces two more held layers moved CO's and O's energies by 0.06 eV on average (2%), and by 0.13 at most. ", "adsorption_energy_eV": {"r²SCAN+rVV10": -1.01, "rev-vdW-DF2": -0.76, "vdW-DF2": null}, "why_null": {"vdW-DF2": "It didn't keep this form in that functional. It is split into OH (bonded to the surface's Ti) and CHO (bonded to the surface's N and Ti). Within the adsorbate 1 C–O bond opened."}, "agreement": "The 2 functionals agree on the sign. They span 0.25 eV, or 25% of r²SCAN+rVV10's value.", "lower_product_from_another_start": {"about": "So in r²SCAN+rVV10 the whole adsorbate is at best metastable. The barrier to this wasn't calculated and may be high, and other products may lie lower.", "binding": "It is split into CHO2 (bonded to the surface's Ti) and H (bonded to the surface's N). Within the adsorbate 1 O–H bond opened.", "energy_from_the_same_zero_eV": {"r²SCAN+rVV10": -1.88, "rev-vdW-DF2": -1.59, "vdW-DF2": -1.71}}, "log10_of_the_desorption_rate_per_s": {"about": "Only an estimate, which takes the binding energy for the barrier. Its prefactor of 1e16 per second is assumed, and could be off by two or three powers of ten. Each 0.1 eV of error in the energy is about another, and r²SCAN+rVV10 mostly binds too strongly, so the true rate is probably higher, and may lie outside the range. A reaction may come first.", "150 °C": {"r²SCAN+rVV10": 4, "range_over_the_functionals": [4, 7]}, "300 °C": {"r²SCAN+rVV10": 7, "range_over_the_functionals": [7, 9]}}, "in_r²SCAN+rVV10": {"geometry": {"about": "A bond here is a distance within 0.4 Å of the sum of two covalent radii, or 0.3 Å with H.", "binding": "2 of its O are each bonded to 1 Ti of the surface; its C is bonded to 1 N of the surface.", "bonds_to_the_surface": {"adsorbate O (which had bonds to 1 C) to surface Ti (which had 5 N among its neighbours)": {"ang": [2.0], "bond_index_ICOBI": [0.55]}, "adsorbate O (which had bonds to 1 C and 1 H) to surface Ti (which had 5 N among its neighbours)": {"ang": [2.16], "bond_index_ICOBI": [0.31]}, "adsorbate C (which had bonds to 1 H and 2 O) to surface N (which had bonds to 5 Ti)": {"ang": [1.47], "bond_index_ICOBI": [0.99]}}, "height_of_its_lowest_C_over_the_outermost_N_and_Ti_ang": 1.73, "its_most_changed_bonds_free_and_adsorbed_ang": {"C–O": [[1.343, 1.533], [1.197, 1.332]], "C–H": [[1.098, 1.107]], "O–H": [[0.97, 0.967]]}, "largest_move_in_the_slab_but_for_H_ang": {"N": 0.26}, "shortest_distance_to_its_periodic_images_ang": 8.31}, "parts_of_the_energy_eV": {"straining_the_slab": 0.81, "straining_the_adsorbate": 2.66, "joining_the_two_in_those_shapes": -4.48}, "rVV10's_term_within_the_whole_eV": -0.27, "bader_charges_e": {"net_on_the_adsorbate's_atoms": -0.43, "at_its_closest_bonds_before_and_after": {"adsorbate O (which had bonds to 1 C)": [-1.21, -1.23], "adsorbate O (which had bonds to 1 C and 1 H)": [-1.15, -1.11], "surface Ti (which had 5 N among its neighbours)": [1.84, 1.97], "adsorbate C (which had bonds to 1 H and 2 O)": [1.7, 1.33]}}, "dipole_of_the_free_adsorbate_debye": 1.55, "work_function_clean_and_covered_eV": [2.78, 3.04], "d_band_centre_of_the_clean_site_from_the_fermi_level_eV": {"Ti": 0.83}, "vibrations": {"about": "Harmonic and unscaled. The slab is fixed but for atoms bonded to the adsorbate (unless 6.5 or more times as heavy as their partner), so some modes are partly the slab's. The zero-point change is with all of it fixed. The adsorbed list has only modes with over 12% of their kinetic energy on the adsorbate. Modes against the surface are rough, and those under 100 cm⁻¹ aren't listed.", "free_per_cm": [3706, 3030, 1809, 1400, 1300, 1117, 1044, 693, 631], "adsorbed_per_cm": [3739, 2857, 1350, 1286, 1226, 1088, 920, 743, 690, 607, 541, 483, 415, 357, 331, 300, 210, 204, 185, 161, 144], "change_of_zero_point_energy_on_adsorption_eV": 0.05}, "other_relaxed_structures": [{"binding": "1 of its O is bonded to 1 Ti of the surface.", "closest_bonds": ["adsorbate O (which had bonds to 1 C) to surface Ti (which had 5 N among its neighbours), 2.21 Å"], "energy_from_the_same_zero_eV": -0.72}], "structure": {"about": "In Å, from the slab's nearest atom, with z along the outward normal.", "cell_ang": [[10.77, 0.0, 0.0], [0.0, 10.77, 0.0], [0.0, 0.0, 23.0]], "adsorbate": ["O 1.62 0.28 1.74", "C 0.25 -0.32 1.41", "O 0.31 -1.63 1.65", "H 2.05 -0.43 2.22", "H -0.44 0.21 2.10"], "nearest_atoms_of_the_slab": ["N 0.00 0.00 0.00", "Ti 0.45 -2.26 -0.24", "Ti 2.22 0.40 -0.33", "N 2.54 -1.71 -0.30", "N -1.65 -2.55 -0.30", "N 1.69 2.46 -0.28", "Ti -2.13 -0.47 -0.41", "Ti -0.39 2.11 -0.41", "N 0.86 -4.20 -0.24", "N 4.19 0.79 -0.24", "N -2.46 1.61 -0.25", "Ti 4.62 -1.30 -0.41", "Ti 0.04 -0.06 -2.45"]}}, "as_the_other_functionals_relaxed_it": {"rev-vdW-DF2": {"lattice_longer_by_percent": 0.1, "bond_from_its_O_to_Ti_ang": 2.01}}, "orbital_levels_from_the_vacuum_eV": {"about": "An empty level within 1.2 eV of the vacuum is left out.", "r²SCAN+rVV10": {"free_adsorbate": {"highest_filled": -7.23}}}, "runs_below": "They are those on the slab with its adsorbate, and any that ran out of memory. The references' had like inputs, and are left out with their warnings. The first steps were stopped after six on purpose, which the DFT code can call a failure.", "run_times": ["relaxations with a learned potential, and not DFT (109 atoms): 37 s on one shared H100.", "search for poses with the learned potential PET-MAD-S 1.6.0 and D3 (109 atoms): 947 s on 16 vCPUs (AMD EPYC).", "r²SCAN+rVV10 first steps from several poses in the DFT code, 3 runs (109 atoms): 150 to 753 s each on 8 vCPUs (AMD EPYC).", "r²SCAN+rVV10 relaxation, 6 runs (109 atoms): 138 to 792 s each on 8 vCPUs (AMD EPYC, AMD EPYC 9755).", "r²SCAN+rVV10 forces at displaced structures, for vibrations, in the DFT code, 2 runs (109 atoms): 1,570 to 5,825 s each on 8 vCPUs (AMD EPYC, AMD EPYC 9755).", "run in the DFT code that needed more memory, 2 runs: 485 to 703 s each on 8 vCPUs (AMD EPYC, AMD EPYC 9755).", "r²SCAN+rVV10 single point, 2 runs (109 atoms): 331 to 627 s each on 16 vCPUs (AMD EPYC, AMD EPYC 9755).", "r²SCAN+rVV10 single point, 4 runs (109 atoms): 280 to 649 s each on 8 vCPUs (AMD EPYC, AMD EPYC 9755).", "rev-vdW-DF2 relaxation, 2 runs (109 atoms): 174 to 243 s each on 8 vCPUs (AMD EPYC 9755).", "rev-vdW-DF2 single point, 2 runs (109 atoms): 198 to 230 s each on 8 vCPUs (AMD EPYC 9755).", "vdW-DF2 relaxation, 2 runs (109 atoms): 272 to 939 s each on 8 vCPUs (AMD EPYC 9755).", "vdW-DF2 single point, 2 runs (109 atoms): 220 to 232 s each on 8 vCPUs (AMD EPYC 9755)."]}